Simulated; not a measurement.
{"formula": "Sr8Ga16S31", "space_group": "P1", "property": "electric field gradients and quadrupole couplings", "method": {"name": "r²SCAN", "program": "dft", "known_error": "In our tests on 74 crystals, 83 quadrupole couplings of various elements lay typically 10% from the measured ones, and within 25% four times in five, though small ones can be far off."}, "notes": ["The gradients are for atoms at rest. Vzz is the tensor's principal value of largest size. A coupling is the size of eQVzz/h, for the isotope's tabulated quadrupole moment Q (Stone, IAEA, INDC(NDS)-0833, 2021). A site's number counts its element's sites in the structure's order.", "The remaining notes are on the crystal's structure and ground state.", "The gap in r²SCAN is typically 20 to 30% too narrow, by our tests."], "caution": "Some of these results are doubtful; see the notes after them.", "structure": {"cell": {"a": 11.897, "b": 12, "c": 12.148, "alpha": 104.98, "beta": 104.66, "gamma": 118.68}, "sites": [["Sr", "1a", 0, 0, 0], ["Sr", "1a", 0.003, 0.5183, 0.004], ["Sr", "1a", 0.2488, 0.7563, 0.5011], ["Sr", "1a", 0.251, 0.2619, 0.4974], ["Sr", "1a", 0.4993, 0.5094, 0.0042], ["Sr", "1a", 0.5035, 0.0115, 0.0011], ["Sr", "1a", 0.7474, 0.7577, 0.5016], ["Sr", "1a", 0.753, 0.2612, 0.4988], ["Ga", "1a", 0.0064, 0.3553, 0.2463], ["Ga", "1a", 0.0153, 0.2482, 0.7537], ["Ga", "1a", 0.0953, 0.7467, 0.7522], ["Ga", "1a", 0.1568, 0.024, 0.7511], ["Ga", "1a", 0.2378, 0.4099, 0.2443], ["Ga", "1a", 0.2367, 0.5214, 0.753], ["Ga", "1a", 0.2666, 0.9186, 0.2524], ["Ga", "1a", 0.4838, 0.2754, 0.2472], ["Ga", "1a", 0.489, 0.7717, 0.2514], ["Ga", "1a", 0.5133, 0.2472, 0.7502], ["Ga", "1a", 0.5959, 0.7484, 0.7542], ["Ga", "1a", 0.6584, 0.0263, 0.7536], ["Ga", "1a", 0.7354, 0.5202, 0.7509], ["Ga", "1a", 0.7616, 0.9976, 0.2494], ["Ga", "1a", 0.764, 0.4918, 0.2497], ["Ga", "1a", 0.986, 0.8527, 0.253], ["S", "1a", 0.0426, 0.8015, 0.0879], ["S", "1a", 0.0419, 0.8018, 0.5879], ["S", "1a", 0.0446, 0.3019, 0.5911], ["S", "1a", 0.2065, 0.4667, 0.9179], ["S", "1a", 0.2089, 0.9684, 0.416], ["S", "1a", 0.2098, 0.9683, 0.9152], ["S", "1a", 0.2155, 0.4751, 0.4343], ["S", "1a", 0.276, 0.2345, 0.2414], ["S", "1a", 0.277, 0.7248, 0.7537], ["S", "1a", 0.287, 0.7383, 0.2531], ["S", "1a", 0.3107, 0.2264, 0.749], ["S", "1a", 0.4411, 0.5452, 0.7556], ["S", "1a", 0.4541, 0.5661, 0.2504], ["S", "1a", 0.4675, 0.0763, 0.2493], ["S", "1a", 0.474, 0.0444, 0.7504], ["S", "1a", 0.5445, 0.3031, 0.0858], ["S", "1a", 0.5445, 0.303, 0.5873], ["S", "1a", 0.5427, 0.8027, 0.0881], ["S", "1a", 0.5468, 0.807, 0.591], ["S", "1a", 0.704, 0.4642, 0.4119], ["S", "1a", 0.7084, 0.9672, 0.4136], ["S", "1a", 0.7055, 0.465, 0.9138], ["S", "1a", 0.7142, 0.9718, 0.9188], ["S", "1a", 0.7755, 0.7234, 0.7514], ["S", "1a", 0.7834, 0.6939, 0.2533], ["S", "1a", 0.794, 0.2013, 0.2466], ["S", "1a", 0.8165, 0.2317, 0.7589], ["S", "1a", 0.9393, 0.5434, 0.752], ["S", "1a", 0.9641, 0.0313, 0.2487], ["S", "1a", 0.9676, 0.5293, 0.2464], ["S", "1a", 0.9765, 0.0466, 0.7566]], "relaxed_in": "r²SCAN", "starting_structure": "a calculated one from the Materials Project"}, "values": {"sites": {"Sr1": {"Vzz_1e21_V_per_m2": 4.76, "asymmetry": 0.64, "isotope": "87Sr", "quadrupole_coupling_size_MHz": 35.1, "highest_NQR_line_MHz": 5.65}, "Sr2": {"Vzz_1e21_V_per_m2": 4.78, "asymmetry": 0.75, "isotope": "87Sr", "quadrupole_coupling_size_MHz": 35.3, "highest_NQR_line_MHz": 5.6}, "Sr3": {"Vzz_1e21_V_per_m2": 3.71, "asymmetry": 0.39, "isotope": "87Sr", "quadrupole_coupling_size_MHz": 27.3, "highest_NQR_line_MHz": 4.5}, "Sr4": {"Vzz_1e21_V_per_m2": 3.73, "asymmetry": 0.51, "isotope": "87Sr", "quadrupole_coupling_size_MHz": 27.5, "highest_NQR_line_MHz": 4.49}, "Sr5": {"Vzz_1e21_V_per_m2": 3.54, "asymmetry": 0.15, "isotope": "87Sr", "quadrupole_coupling_size_MHz": 26.1, "highest_NQR_line_MHz": 4.35}, "Sr6": {"Vzz_1e21_V_per_m2": 3.6, "asymmetry": 0.06, "isotope": "87Sr", "quadrupole_coupling_size_MHz": 26.5, "highest_NQR_line_MHz": 4.42}, "Sr7": {"Vzz_1e21_V_per_m2": 3.88, "asymmetry": 0.3, "isotope": "87Sr", "quadrupole_coupling_size_MHz": 28.6, "highest_NQR_line_MHz": 4.73}, "Sr8": {"Vzz_1e21_V_per_m2": 3.7, "asymmetry": 0.27, "isotope": "87Sr", "quadrupole_coupling_size_MHz": 27.3, "highest_NQR_line_MHz": 4.52}, "Ga1": {"Vzz_1e21_V_per_m2": -4.99, "asymmetry": 0.71, "Vzz_axis": "at 29° to its shortest bond (to S)", "isotope": "69Ga", "quadrupole_coupling_size_MHz": 20.6, "highest_NQR_line_MHz": 11.1}, "Ga2": {"Vzz_1e21_V_per_m2": -3.56, "asymmetry": 0.3, "Vzz_axis": "at 23° to its shortest bond (to S)", "isotope": "69Ga", "quadrupole_coupling_size_MHz": 14.7, "highest_NQR_line_MHz": 7.46}, "Ga3": {"Vzz_1e21_V_per_m2": -3.64, "asymmetry": 0.17, "Vzz_axis": "at 18° to its shortest bond (to S)", "isotope": "69Ga", "quadrupole_coupling_size_MHz": 15.0, "highest_NQR_line_MHz": 7.55}, "Ga4": {"Vzz_1e21_V_per_m2": -3.98, "asymmetry": 0.1, "Vzz_axis": "at 16° to its shortest bond (to S)", "isotope": "69Ga", "quadrupole_coupling_size_MHz": 16.5, "highest_NQR_line_MHz": 8.25}, "Ga5": {"Vzz_1e21_V_per_m2": -5.75, "asymmetry": 0.47, "Vzz_axis": "at 31° to its shortest bond (to S)", "isotope": "69Ga", "quadrupole_coupling_size_MHz": 23.8, "highest_NQR_line_MHz": 12.3}, "Ga6": {"Vzz_1e21_V_per_m2": -3.72, "asymmetry": 0.34, "Vzz_axis": "at 21° to its shortest bond (to S)", "isotope": "69Ga", "quadrupole_coupling_size_MHz": 15.4, "highest_NQR_line_MHz": 7.84}, "Ga7": {"Vzz_1e21_V_per_m2": -3.62, "asymmetry": 0.21, "Vzz_axis": "at 17° to its shortest bond (to S)", "isotope": "69Ga", "quadrupole_coupling_size_MHz": 15.0, "highest_NQR_line_MHz": 7.54}, "Ga8": {"Vzz_1e21_V_per_m2": -3.66, "asymmetry": 0.23, "Vzz_axis": "at 18° to its shortest bond (to S)", "isotope": "69Ga", "quadrupole_coupling_size_MHz": 15.1, "highest_NQR_line_MHz": 7.63}, "Ga9": {"Vzz_1e21_V_per_m2": -3.25, "asymmetry": 0.39, "Vzz_axis": "at 30° to its shortest bond (to S)", "isotope": "69Ga", "quadrupole_coupling_size_MHz": 13.4, "highest_NQR_line_MHz": 6.88}, "Ga10": {"Vzz_1e21_V_per_m2": -3.46, "asymmetry": 0.14, "Vzz_axis": "at 21° to its shortest bond (to S)", "isotope": "69Ga", "quadrupole_coupling_size_MHz": 14.3, "highest_NQR_line_MHz": 7.18}, "Ga11": {"Vzz_1e21_V_per_m2": -4.1, "asymmetry": 0.09, "Vzz_axis": "at 15° to its shortest bond (to S)", "isotope": "69Ga", "quadrupole_coupling_size_MHz": 17.0, "highest_NQR_line_MHz": 8.49}, "Ga12": {"Vzz_1e21_V_per_m2": -3.82, "asymmetry": 0.06, "Vzz_axis": "at 19° to its shortest bond (to S)", "isotope": "69Ga", "quadrupole_coupling_size_MHz": 15.8, "highest_NQR_line_MHz": 7.91}, "Ga13": {"Vzz_1e21_V_per_m2": -3.53, "asymmetry": 0.15, "Vzz_axis": "at 22° to its shortest bond (to S)", "isotope": "69Ga", "quadrupole_coupling_size_MHz": 14.6, "highest_NQR_line_MHz": 7.32}, "Ga14": {"Vzz_1e21_V_per_m2": -3.26, "asymmetry": 0.35, "Vzz_axis": "at 28° to its shortest bond (to S)", "isotope": "69Ga", "quadrupole_coupling_size_MHz": 13.5, "highest_NQR_line_MHz": 6.87}, "Ga15": {"Vzz_1e21_V_per_m2": -3.66, "asymmetry": 0.32, "Vzz_axis": "at 19° to its shortest bond (to S)", "isotope": "69Ga", "quadrupole_coupling_size_MHz": 15.1, "highest_NQR_line_MHz": 7.69}, "Ga16": {"Vzz_1e21_V_per_m2": -3.54, "asymmetry": 0.16, "Vzz_axis": "at 16° to its shortest bond (to S)", "isotope": "69Ga", "quadrupole_coupling_size_MHz": 14.7, "highest_NQR_line_MHz": 7.36}, "S1": {"Vzz_1e21_V_per_m2": -8.98, "asymmetry": 0.59, "isotope": "33S", "quadrupole_coupling_size_MHz": 15.1, "highest_NQR_line_MHz": 7.97}, "S2": {"Vzz_1e21_V_per_m2": -9.28, "asymmetry": 0.66, "isotope": "33S", "quadrupole_coupling_size_MHz": 15.6, "highest_NQR_line_MHz": 8.34}, "S3": {"Vzz_1e21_V_per_m2": -9.09, "asymmetry": 0.7, "isotope": "33S", "quadrupole_coupling_size_MHz": 15.2, "highest_NQR_line_MHz": 8.22}, "S4": {"Vzz_1e21_V_per_m2": -8.75, "asymmetry": 0.67, "isotope": "33S", "quadrupole_coupling_size_MHz": 14.7, "highest_NQR_line_MHz": 7.87}, "S5": {"Vzz_1e21_V_per_m2": -9.32, "asymmetry": 0.62, "isotope": "33S", "quadrupole_coupling_size_MHz": 15.6, "highest_NQR_line_MHz": 8.3}, "S6": {"Vzz_1e21_V_per_m2": -9.17, "asymmetry": 0.65, "isotope": "33S", "quadrupole_coupling_size_MHz": 15.4, "highest_NQR_line_MHz": 8.23}, "S7": {"Vzz_1e21_V_per_m2": -6.62, "asymmetry": 0.1, "isotope": "33S", "quadrupole_coupling_size_MHz": 11.1, "highest_NQR_line_MHz": 5.56}, "S8": {"Vzz_1e21_V_per_m2": 10.4, "asymmetry": 0.6, "isotope": "33S", "quadrupole_coupling_size_MHz": 17.4, "highest_NQR_line_MHz": 9.2}, "S9": {"Vzz_1e21_V_per_m2": 9.06, "asymmetry": 0.95, "isotope": "33S", "quadrupole_coupling_size_MHz": 15.2, "highest_NQR_line_MHz": 8.67}, "S10": {"Vzz_1e21_V_per_m2": -8.31, "asymmetry": 1.0, "isotope": "33S", "quadrupole_coupling_size_MHz": 13.9, "highest_NQR_line_MHz": 8.04}, "S11": {"Vzz_1e21_V_per_m2": 9.44, "asymmetry": 0.94, "isotope": "33S", "quadrupole_coupling_size_MHz": 15.8, "highest_NQR_line_MHz": 9.03}, "S12": {"Vzz_1e21_V_per_m2": 9.85, "asymmetry": 0.94, "isotope": "33S", "quadrupole_coupling_size_MHz": 16.5, "highest_NQR_line_MHz": 9.4}, "S13": {"Vzz_1e21_V_per_m2": 9.82, "asymmetry": 0.93, "isotope": "33S", "quadrupole_coupling_size_MHz": 16.5, "highest_NQR_line_MHz": 9.35}, "S14": {"Vzz_1e21_V_per_m2": 9.4, "asymmetry": 0.99, "isotope": "33S", "quadrupole_coupling_size_MHz": 15.8, "highest_NQR_line_MHz": 9.08}, "S15": {"Vzz_1e21_V_per_m2": 8.95, "asymmetry": 0.93, "isotope": "33S", "quadrupole_coupling_size_MHz": 15.0, "highest_NQR_line_MHz": 8.52}, "S16": {"Vzz_1e21_V_per_m2": -8.74, "asymmetry": 0.72, "isotope": "33S", "quadrupole_coupling_size_MHz": 14.7, "highest_NQR_line_MHz": 7.95}, "S17": {"Vzz_1e21_V_per_m2": -8.8, "asymmetry": 0.69, "isotope": "33S", "quadrupole_coupling_size_MHz": 14.8, "highest_NQR_line_MHz": 7.94}, "S18": {"Vzz_1e21_V_per_m2": -8.59, "asymmetry": 0.75, "isotope": "33S", "quadrupole_coupling_size_MHz": 14.4, "highest_NQR_line_MHz": 7.86}, "S19": {"Vzz_1e21_V_per_m2": -9.5, "asymmetry": 0.65, "isotope": "33S", "quadrupole_coupling_size_MHz": 15.9, "highest_NQR_line_MHz": 8.51}, "S20": {"Vzz_1e21_V_per_m2": -8.85, "asymmetry": 0.73, "isotope": "33S", "quadrupole_coupling_size_MHz": 14.9, "highest_NQR_line_MHz": 8.06}, "S21": {"Vzz_1e21_V_per_m2": -8.61, "asymmetry": 0.75, "isotope": "33S", "quadrupole_coupling_size_MHz": 14.4, "highest_NQR_line_MHz": 7.88}, "S22": {"Vzz_1e21_V_per_m2": -8.92, "asymmetry": 0.68, "isotope": "33S", "quadrupole_coupling_size_MHz": 15.0, "highest_NQR_line_MHz": 8.04}, "S23": {"Vzz_1e21_V_per_m2": -8.96, "asymmetry": 0.66, "isotope": "33S", "quadrupole_coupling_size_MHz": 15.0, "highest_NQR_line_MHz": 8.05}, "S24": {"Vzz_1e21_V_per_m2": 8.86, "asymmetry": 0.88, "isotope": "33S", "quadrupole_coupling_size_MHz": 14.9, "highest_NQR_line_MHz": 8.33}, "S25": {"Vzz_1e21_V_per_m2": 9.41, "asymmetry": 0.98, "isotope": "33S", "quadrupole_coupling_size_MHz": 15.8, "highest_NQR_line_MHz": 9.06}, "S26": {"Vzz_1e21_V_per_m2": 9.88, "asymmetry": 0.91, "isotope": "33S", "quadrupole_coupling_size_MHz": 16.6, "highest_NQR_line_MHz": 9.37}, "S27": {"Vzz_1e21_V_per_m2": 8.87, "asymmetry": 0.87, "isotope": "33S", "quadrupole_coupling_size_MHz": 14.9, "highest_NQR_line_MHz": 8.32}, "S28": {"Vzz_1e21_V_per_m2": 9.33, "asymmetry": 0.88, "isotope": "33S", "quadrupole_coupling_size_MHz": 15.7, "highest_NQR_line_MHz": 8.78}, "S29": {"Vzz_1e21_V_per_m2": 8.35, "asymmetry": 0.99, "isotope": "33S", "quadrupole_coupling_size_MHz": 14.0, "highest_NQR_line_MHz": 8.08}, "S30": {"Vzz_1e21_V_per_m2": 10.3, "asymmetry": 0.63, "isotope": "33S", "quadrupole_coupling_size_MHz": 17.3, "highest_NQR_line_MHz": 9.18}, "S31": {"Vzz_1e21_V_per_m2": 8.68, "asymmetry": 0.87, "isotope": "33S", "quadrupole_coupling_size_MHz": 14.6, "highest_NQR_line_MHz": 8.16}}}, "ground_state": {"method": "r²SCAN", "program": "dft", "energy_above_hull_meV_per_atom": 26, "magnetic_order": "none"}, "notes_on_the_results": {"notes": ["By Löwdin's projections, Ga1's p orbital along the axis of Vzz holds 0.69 electrons, and the two across it 0.54 each on average; Ga11's p orbital along the axis of Vzz holds 0.57 electrons, and the two across it 0.54 each on average; Ga5's p orbital along the axis of Vzz holds 0.70 electrons, and the two across it 0.53 each on average. These counts move charge from anions to cations, so they compare only between sites with like neighbours, and to about 0.03 electron. In our tests an imbalance of under 0.2 electron followed the gradient poorly.", "Where the asymmetry is near 1, Vzz's sign and axis say little."]}, "run_times": {"this_property": ["r²SCAN single point with electric field gradients (55 atoms, 36 k-points): 2.2 min on 16 vCPUs (Intel Xeon).", "r²SCAN single point (55 atoms, 36 k-points): 3.8 min on 16 vCPUs (Intel Xeon).", "Together these used 96 vCPU-minutes."]}}